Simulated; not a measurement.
{"about": "The threshold displacement energy is the least kinetic energy that one atom of a crystal has to be given for a defect to be left behind. It decides which ions and electrons damage the crystal in plasma etching, ion implantation and electron microscopy, and it depends strongly on the direction of the kick.", "case": "Sb, bonded to 6 Te, in Sb2Te3 (tetradymite structure), kicked in one direction (random direction 3, along [−1 0.39 0.61 0.14], 19° from pointing at a bonded neighbour)", "series": ["Displacing Sb, bonded to 6 Te, in Sb2Te3 (tetradymite structure), as the kick's direction (indexed in hexagonal axes) changes", "Displacing an atom A, bonded to 6 X, in crystals A2X3 of the tetradymite structure, with the kick's direction fixed (random direction 3, along [−1 0.39 0.61 0.14], 19° from pointing at a bonded neighbour), as the crystal changes"], "method": "Born–Oppenheimer molecular dynamics in r²SCAN, in VASP (plane waves to 300 eV, the PAW files Sb, Te, one mean-value k-point, no spin, and Gaussian smearing of 0.1 eV), in a cell of 140 atoms at the lattice constants of r²SCAN+rVV10. One atom of the relaxed crystal is given the kick, and our own velocity Verlet integrator moves the atoms on VASP's forces. Friction on the half of the atoms that lie farthest from the kick stands in for the rest of the crystal. A trajectory ends once every atom is back on a site of its own element, though not necessarily its first one, or once the damage has stopped changing. What is left is then relaxed, and counts as damage if an atom is still out of place and the cell lies over 0.5 eV above the perfect one. The kick is raised in strides of 20%, or more while no atom gets far, and the first stride that leaves damage is halved. Where an atom first went over 1.8 bonds and came back, at under two thirds of the threshold, the kicks 9.5% on either side are tried too. In this direction the damage was watched three times as long as in others, since that of one kick had healed, or seemed to change, after the usual time. This is the bulk crystal, in which the next layer stops an atom that would leave a monolayer.", "limits": "The nuclei are classical and start at rest, with no thermal or zero-point motion, which would blur the threshold. The electrons stay in their lowest state without spin, so excited states and doping play no part. The cell as a whole is neutral, though a vacancy and an interstitial in it can take opposite charges. Damage counts as lasting if it's still there at the end, however small the barrier to its healing, so much of it may not survive at room temperature. A stronger kick doesn't always leave more damage, and a narrow window of damage can be missed between the kicks that were tried, or below them.", "tests_of_the_method": "The cell's size, the friction and the rules for ending a trajectory were tested without DFT, on 180 thresholds in eight classical models of Si, diamond, SiC, GaN, CdTe, quartz and MgO, against longer runs in cells of about 4,000 atoms with no friction, and with the damage relaxed in both. Of the thresholds for any damage, 60% were the same and 86% within 20%, but 8% differed by over a factor of 1.5, and those for a vacancy and an interstitial did about as well. In the same models a search in steps of 9.5% found a lower window of damage in a tenth of the cases, a median 30% lower. The PAW files' errors at short range are from two free atoms' energy in r²SCAN, in VASP at 400 eV, less that with all electrons, in PySCF. Of 24 relaxed vacancy–interstitial pairs that were drawn at random (in Al2O3, AlN, GaAs, Ge, MgO, Si3N4, SiC, SiGe, SiO2), and run for 0.5 ps at about 250 K, 24 lasted. ", "lab_check": "In crystals of this sort these thresholds haven't been checked against measurements. In oxides, the same method's least thresholds for O came out 60% and 72% under two measured ones.", "crystal_in_r²SCAN": {"name": "Sb2Te3 (tetradymite structure)", "axes_in_which_directions_are_indexed_Å": {"a": [4.286, 0.0, 0.0], "b": [-2.143, 3.712, 0.0], "c": [0.0, 0.0, 31.085]}, "volume_per_atom_Å³": 32.96, "masses_Da": {"Sb": 121.76, "Te": 127.6}, "shortest_distance_between_the_supercell's_images_Å": 17.2, "the_struck_atom's_bonds_Å": {"Te": [3.0, 3.0, 3.01, 3.17, 3.17, 3.18]}, "note": "The cell, and so its axes and volume, are r²SCAN+rVV10's.", "the_struck_atom's_Bader_charge": 0.59, "mean_Bader_charges": {"Sb": 0.59, "Te": -0.39}}, "direction": {"name": "random direction 3, along [−1 0.39 0.61 0.14], 19° from pointing at a bonded neighbour", "unit_vector": [-0.817, -0.106, 0.567], "atoms_near_its_line": [{"element": "Te", "ahead_Å": 0.69, "aside_Å": 2.92}, {"element": "Te", "ahead_Å": 2.84, "aside_Å": 0.96}, {"element": "Sb", "ahead_Å": 3.5, "aside_Å": 2.47}]}, "threshold_displacement_energy_in_r²SCAN": {"for_any_lasting_damage": {"eV": 16.4, "between_eV": [15.7, 17.2]}, "for_a_vacancy_and_an_interstitial": {"eV": 16.4, "between_eV": [15.7, 17.2]}, "about": "Each is the middle of the two kicks that it lies between. The second needs an empty site: one that is left over when as many sites as possible are each given an atom of their own, within 0.8 of their shortest bond, or 0.65 for an atom of another element that has a nearer site. The second is usually sought up to three times the first, or 153 eV. The first also counts switched bonds and swapped atoms, if they cost over 0.5 eV. Either counts damage among any of the crystal's elements, and not only the struck one."}, "kicks_tried_in_r²SCAN": [{"kick_eV": 6.91, "outcome": "no damage: the crystal healed", "farthest_move_of_the_struck_atom_Å": 1.37, "most_kinetic_energy_of_another_atom_eV": 4.4, "fs": 406, "steps": 65, "drift_in_energy_as_percent_of_the_kick": 0.0}, {"kick_eV": 8.29, "outcome": "no damage: the crystal healed", "farthest_move_of_the_struck_atom_Å": 1.6, "most_kinetic_energy_of_another_atom_eV": 5.3, "fs": 517, "steps": 82, "drift_in_energy_as_percent_of_the_kick": -0.3}, {"kick_eV": 9.95, "outcome": "no damage: the crystal healed", "farthest_move_of_the_struck_atom_Å": 1.92, "most_kinetic_energy_of_another_atom_eV": 6.4, "fs": 572, "steps": 92, "drift_in_energy_as_percent_of_the_kick": -0.8}, {"kick_eV": 11.9, "outcome": "no damage: the crystal healed", "farthest_move_of_the_struck_atom_Å": 2.3, "most_kinetic_energy_of_another_atom_eV": 7.7, "fs": 600, "steps": 99, "drift_in_energy_as_percent_of_the_kick": -0.6}, {"kick_eV": 14.3, "outcome": "no damage: the crystal healed", "farthest_move_of_the_struck_atom_Å": 3.22, "most_kinetic_energy_of_another_atom_eV": 9.2, "fs": 1302, "steps": 195, "drift_in_energy_as_percent_of_the_kick": -0.7}, {"kick_eV": 15.7, "outcome": "no damage: the crystal healed", "farthest_move_of_the_struck_atom_Å": 3.54, "most_kinetic_energy_of_another_atom_eV": 10.1, "fs": 1196, "steps": 182, "drift_in_energy_as_percent_of_the_kick": -0.8}, {"kick_eV": 17.2, "outcome": "damage (empty sites: 1 Sb; atoms between sites or sharing one: 1 Sb and 1 Te)", "farthest_move_of_the_struck_atom_Å": 3.8, "most_kinetic_energy_of_another_atom_eV": 11.1, "stored_energy_eV": 2.26, "fs": 2715, "steps": 386, "drift_in_energy_as_percent_of_the_kick": -1.2}], "course_of_the_weakest_damaging_kick_in_r²SCAN": {"kick_eV": 17.2, "columns": ["fs", "the struck atom's distance from its site, Å", "its kinetic energy, eV", "the cell's potential energy, eV"], "rows": [[7.31, 0.38, 16.79, 0.41], [11.7, 0.6, 15.89, 1.28], [16.24, 0.83, 14.05, 3.01], [23.85, 1.15, 8.77, 7.04], [34.4, 1.45, 3.78, 5.91], [52.01, 1.73, 3.02, 2.75], [78.76, 2.16, 2.23, 7.62], [113.58, 2.69, 1.27, 7.87], [172.93, 3.06, 0.2, 10.22], [255.43, 3.28, 0.18, 12.61], [382.93, 3.79, 0.18, 10.71], [577.93, 3.05, 0.25, 8.05], [862.93, 1.86, 0.09, 6.52], [1290.43, 2.25, 0.12, 5.3], [1935.43, 2.25, 0.03, 4.03]], "highest_potential_energy": {"eV": 12.7, "as_percent_of_the_kick": 74, "fs": 240.4, "the_struck_atom's_distance_from_its_site_Å": 3.22}, "most_kinetic_energy_of_another_atom": {"element": "Te", "eV": 11.07, "fs": 49.3}, "closest_approaches_Å": {"Sb–Sb": 2.74, "Sb–Te": 2.01, "Te–Te": 2.16}, "error_of_the_PAW_files_for_two_free_atoms_that_close_as_percent_of_the_kick": {"Sb–Te": 0.2, "Te–Te": 0.0}}, "what_it_leaves_in_r²SCAN": {"kick_eV": 17.2, "the_struck_atom_ends": "sharing a site of Te with an atom of Te, 2.5 Å from its start", "empty_sites": [{"element": "Sb", "from_the_struck_atom's_site_Å": 0.0}], "atoms_out_of_place": 2, "those_atoms": [{"atom": "the struck Sb (number 0)", "moved_Å": 2.52, "nearest_site": "Te", "from_that_site_Å": 1.83, "from_the_nearest_empty_site_or_its_periodic_image_Å": 2.52, "shares_that_site_with_number": 34, "neighbours_Å": [["Te", 2.75], ["Te", 2.93], ["Te", 3.01], ["Te", 3.26], ["Sb", 3.3]]}, {"atom": "another Te (number 34)", "moved_Å": 1.04, "nearest_site": "Te", "from_that_site_Å": 1.04, "from_the_nearest_empty_site_or_its_periodic_image_Å": 3.85, "shares_that_site_with_number": 0, "neighbours_Å": [["Sb", 2.75], ["Sb", 2.95], ["Te", 3.33]]}], "atoms_that_took_a_like_atom's_site": 0, "stored_energy_eV": 2.26, "stored_as_percent_of_the_kick": 13}, "energies_by_method": {"about": "Single points in VASP, without spin, on the r²SCAN structures from the kick of 17.2 eV, each less the perfect cell's energy in the same method. They show how far the methods agree on the energies behind the threshold, and aren't thresholds themselves.", "potential_energy_of_its_highest_frame": {"r²SCAN": {"eV": 12.7}, "PBEsol": {"eV": 11.16, "percent_over_r²SCAN": -12.1}, "RPBE": {"eV": 12.18, "percent_over_r²SCAN": -4.0}, "HSE06": {"eV": 11.81, "percent_over_r²SCAN": -7.0}, "with_other_settings": {"r²SCAN on four k-points": {"eV": 12.56, "percent_over_r²SCAN": -1.0}}, "the_methods_agree_on_its_sign": true}, "energy_stored_in_the_relaxed_damage": {"r²SCAN": {"eV": 2.26}, "PBEsol": {"eV": 2.12, "percent_over_r²SCAN": -6.3}, "RPBE": {"eV": 2.26, "percent_over_r²SCAN": 0.0}, "HSE06": {"eV": 2.03, "percent_over_r²SCAN": -10.4}, "with_other_settings": {"r²SCAN on four k-points": {"eV": 2.27, "percent_over_r²SCAN": 0.3}}, "the_methods_agree_on_its_sign": true}, "spin": "In r²SCAN, a start from parallel moments on the atoms around the damage finds no lower state with spin."}, "projectiles_from_r²SCAN's_threshold_for_any_damage": {"about": "The least energy with which each could hand a free atom of this element 16.4 eV, in one head-on collision. These aren't a real ion's thresholds: it loses energy on its way in and pushes on several atoms at once, but in a compound can hand on more by way of another element's atom.", "ions_eV": {"H": 503.0, "He": 133.0, "B": 54.7, "F": 35.1, "Ar": 22.0, "As": 17.4, "Xe": 16.4}, "electron_keV": 580.0}, "doubts": ["Some of these results are doubtful; see the notes after them."], "structures": {"about": "Lengths are in Å, positions are Cartesian, and atoms are counted from 0.", "primitive_cell": {"symbols": ["Sb", "Sb", "Te", "Te", "Te"], "cell": [[2.1429, 1.2372, 10.3616], [-2.1429, 1.2372, 10.3616], [0.0, -2.4744, 10.3616]], "positions": [[0.0, 0.0, 12.3389], [0.0, 0.0, 18.7458], [0.0, 0.0, 0.0], [0.0, 0.0, 6.6796], [0.0, 0.0, 24.4051]]}, "struck_atom_of_the_primitive_cell": 0, "supercell_in_primitive_vectors": [[-4, 1, 2], [0, 3, -4], [0, -4, 3]], "struck_atom_of_the_supercell": {"number": 0, "starts_at": [-2.148, -13.607, -8.38]}, "supercell_after_the_kick_of_17.2_eV": {"symbols": ["Sb", "Sb", "Te", "Te", "Te", "Sb", "Sb", "Te", "Te", "Te", "Sb", "Sb", "Te", "Te", "Te", "Sb", "Sb", "Te", "Te", "Te", "Sb", "Sb", "Te", "Te", "Te", "Sb", "Sb", "Te", "Te", "Te", "Sb", "Sb", "Te", "Te", "Te", "Sb", "Sb", "Te", "Te", "Te", "Sb", "Sb", "Te", "Te", "Te", "Sb", "Sb", "Te", "Te", "Te", "Sb", "Sb", "Te", "Te", "Te", "Sb", "Sb", "Te", "Te", "Te", "Sb", "Sb", "Te", "Te", "Te", "Sb", "Sb", "Te", "Te", "Te", "Sb", "Sb", "Te", "Te", "Te", "Sb", "Sb", "Te", "Te", "Te", "Sb", "Sb", "Te", "Te", "Te", "Sb", "Sb", "Te", "Te", "Te", "Sb", "Sb", "Te", "Te", "Te", "Sb", "Sb", "Te", "Te", "Te", "Sb", "Sb", "Te", "Te", "Te", "Sb", "Sb", "Te", "Te", "Te", "Sb", "Sb", "Te", "Te", "Te", "Sb", "Sb", "Te", "Te", "Te", "Sb", "Sb", "Te", "Te", "Te", "Sb", "Sb", "Te", "Te", "Te", "Sb", "Sb", "Te", "Te", "Te", "Sb", "Sb", "Te", "Te", "Te"], "cell": [[-10.7144, -8.6604, -10.3616], [-6.4286, 13.6091, -10.3616], [8.5715, -12.3719, -10.3616]], "positions": [[-3.51, -12.34, -6.67], [-2.03, -13.67, -2.06], [-2.12, -13.59, -20.76], [-2.15, -13.61, -14.01], [-2.14, -13.62, 3.67], [-4.48, -9.76, -8.49], [-4.27, -9.76, -1.93], [-4.28, -9.9, -20.72], [-4.28, -9.92, -14.01], [-4.29, -9.91, 3.67], [-6.47, -6.11, -8.33], [-6.45, -6.15, -1.99], [-6.42, -6.18, -20.74], [-6.41, -6.21, -14.07], [-6.44, -6.19, 3.69], [-6.46, -8.66, 1.97], [-6.4, -8.68, 8.35], [-6.46, -8.65, -10.3], [-6.43, -8.61, -3.67], [-6.46, -8.63, 14.02], [-8.61, -2.46, -8.43], [-8.57, -2.48, -1.95], [-8.59, -2.44, -20.72], [-8.51, -2.51, -14.09], [-8.64, -2.43, 3.65], [-8.59, -4.84, 2.08], [-8.56, -4.97, 8.38], [-8.58, -4.94, -10.37], [-8.58, -4.92, -3.67], [-8.58, -4.91, 14.04], [-10.73, 1.25, -8.39], [-10.74, 1.21, -1.92], [-10.7, 1.2, -20.7], [-10.59, 1.25, -14.17], [-10.05, 1.79, 4.27], [-2.14, -6.15, -8.41], [-2.15, -6.08, -1.94], [-2.14, -6.2, -20.76], [-2.15, -6.21, -14.05], [-2.16, -6.22, 3.68], [-2.14, -8.7, 1.96], [-2.15, -8.69, 8.37], [-2.15, -8.66, -10.34], [-2.15, -8.49, -3.58], [-2.05, -8.61, 14.0], [-4.25, -2.48, -8.38], [-4.3, -2.45, -1.95], [-4.29, -2.47, -20.71], [-4.24, -2.51, -14.03], [-4.3, -2.47, 3.7], [-4.3, -4.9, 2.04], [-4.27, -4.96, 8.42], [-4.28, -4.96, -10.35], [-4.29, -4.91, -3.68], [-4.26, -4.95, 14.04], [-6.46, 1.22, -8.39], [-6.54, 1.19, -1.86], [-6.48, 1.22, -20.69], [-6.29, 1.18, -14.01], [-6.37, 1.25, 3.64], [-6.56, -1.27, 2.04], [-6.36, -1.31, 8.39], [-6.41, -1.26, -10.41], [-6.46, -1.22, -3.64], [-6.43, -1.25, 14.04], [-8.48, 2.5, 1.87], [-8.53, 2.47, 8.45], [-8.56, 2.46, -10.38], [-8.59, 2.45, -3.65], [-8.59, 2.43, 14.04], [2.12, -8.71, 1.96], [2.15, -8.73, 8.33], [2.18, -8.63, -10.36], [2.15, -8.65, -3.68], [2.2, -8.65, 14.04], [0.03, -2.48, -8.41], [0.02, -2.43, -1.98], [-0.01, -2.41, -20.67], [-0.01, -2.52, -14.07], [-0.05, -2.47, 3.69], [-0.05, -4.94, 1.98], [-0.01, -4.95, 8.33], [0.04, -4.97, -10.35], [0.0, -4.91, -3.67], [0.05, -4.93, 14.04], [-2.14, 1.19, -8.36], [-2.23, 1.22, -1.97], [-2.15, 1.25, -20.73], [-2.12, 1.22, -14.07], [-2.13, 1.25, 3.7], [-2.18, -1.22, 1.97], [-2.08, -1.24, 8.32], [-2.09, -1.29, -10.34], [-2.17, -1.23, -3.67], [-2.12, -1.24, 14.03], [-4.25, 2.48, 1.98], [-4.26, 2.45, 8.33], [-4.27, 2.45, -10.38], [-4.3, 2.44, -3.68], [-4.28, 2.41, 13.99], [-6.4, 6.22, 2.03], [-6.42, 6.2, 8.37], [-6.44, 6.19, -10.36], [-6.44, 6.15, -3.7], [-6.5, 6.14, 14.02], [6.43, -8.72, 1.9], [6.43, -8.66, 8.39], [6.46, -8.64, -10.39], [6.45, -8.64, -3.67], [6.44, -8.64, 14.03], [4.2, -5.07, 1.98], [4.16, -5.01, 8.37], [4.35, -4.92, -10.45], [4.29, -4.93, -3.64], [4.3, -4.94, 14.03], [2.01, -1.21, 1.97], [2.13, -1.18, 8.39], [2.15, -1.25, -10.38], [2.16, -1.25, -3.66], [2.15, -1.25, 14.03], [-0.02, 2.49, 1.99], [-0.01, 2.6, 8.49], [0.0, 2.42, -10.4], [-0.02, 2.47, -3.71], [0.01, 2.46, 14.03], [0.01, 0.0, 12.3], [-0.05, 0.01, 18.62], [-0.03, 0.02, 0.01], [0.02, 0.01, 6.68], [-0.04, 0.02, 24.42], [-2.1, 6.2, 1.95], [-2.12, 6.19, 8.42], [-2.16, 6.15, -10.35], [-2.19, 6.14, -3.68], [-2.39, 5.86, 14.15], [-4.25, 9.93, 1.95], [-4.19, 9.83, 8.5], [-4.3, 9.9, -10.34], [-4.31, 9.88, -3.71], [-4.38, 9.93, 14.0]]}}, "notes_on_the_results": {"doubts": ["At 17.2 eV an atom ends 0.84 bonds from its own site, close to where that site would count as empty or not, so the threshold for a vacancy may rest on our choice of that limit."]}, "run_times": ["r²SCAN+rVV10 relaxation of the crystal's own cell in VASP (5 atoms): 5,179 s on 16 vCPUs (AMD EPYC).", "r²SCAN relaxation in VASP (140 atoms): 598 s on 32 vCPUs (AMD EPYC).", "a leg of a r²SCAN trajectory in VASP, 21 runs (140 atoms): 653 to 3,718 s each on 32 vCPUs (AMD EPYC, Intel Xeon).", "r²SCAN relaxation after a trajectory, in VASP (140 atoms): 809 s on 32 vCPUs (AMD EPYC).", "single points in VASP (r²SCAN, PBEsol, RPBE), 3 runs (140 atoms): 188 to 384 s each on 32 vCPUs (AMD EPYC).", "single point in VASP (r²SCAN), 4 runs (140 atoms): 368 to 928 s each on 32 vCPUs (AMD EPYC, Intel Xeon).", "single points in VASP (r²SCAN, HSE06), 3 runs (140 atoms): 3,585 to 4,995 s each on 32 vCPUs (AMD EPYC, Intel Xeon).", "r²SCAN single point in VASP, with Bader's charges by critic2 (140 atoms): 302 s on 32 vCPUs (Intel Xeon)."]}